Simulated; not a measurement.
{"film": "amorphous Ga–Zn oxide (Ga:Zn = 1:1)", "defect": "none", "method": "Plane-wave PAW DFT in VASP 6.6.1, with the potentials In_d, Ga_d_GW, Zn, O and H, at 450 eV, in a periodic amorphous cell of about 72 metal atoms, made self-consistent at the one k-point (¼, ¼, ¼). Each run begins with a rough one in PBEsol, which in a charged cell gives a BRMIX warning, as it starts from neutral atoms. Every run is a single point at a structure that r²SCAN relaxed in our DFT code, in a cell that a learned potential had quenched. r²SCAN and LAK are meta-GGAs, and HSE06 is a screened hybrid. A quadrupole coupling, as NMR sees it, is C_Q = eQV_zz/h, where V_zz is the largest principal value in size of the electric field gradient at the nucleus, with the atoms at rest and no spin. η is that tensor's asymmetry, from 0 to 1, and near 1 the sign of C_Q means little. Q is 2.85783 for ²H, −25.58 for ¹⁷O, 772 for ¹¹⁵In, 107 for ⁷¹Ga and 122 for ⁶⁷Zn, in mb (Pyykkö, Mol. Phys. 116, 1328, 2018), the last good to 8%. The cores are frozen, so their polarisation is left out. Semicore r²SCAN frees the s and p shells under the metals' d shells, with their _sv_GW potentials at 520 eV. In, Ga and Zn count as bonded to O within 2.65, 2.35 and 2.5 Å, and to H within 2.45, 2.2 and 2.25, and H to O within 1.3.", "film's_making": "The film is modelled by 8 cubic, periodic and stoichiometric cells of 162 atoms, with no surface and no hydrogen of their own. A learned potential cooled each from a melt, at 10 K/ps from 1,900 to 700 K, at no pressure. r²SCAN relaxed the cells to zero pressure, though a cube keeps a shear stress of about 1 GPa, and aged them: it put a vacancy (neutral, and +2) or a proton at each O, or a hydride beside each metal atom, relaxed, undid that and relaxed again, and kept any form that was over 0.04 eV lower with no O–O or metal–metal bond. A wider search can still find lower ones. A sputtered or ALD film isn't made so, and its structure may differ.", "known_errors": "Against PySCF's r²SCAN with all electrons in 11 small molecules, the gradients at In, Ga and Zn were on average 10 to 12% too small with the usual potentials, and 2 to 4% with semicore ones, which free the next s and p shells. With either they were about 4% too small at O, and 3% too large at H. In four cells of amorphous InGaZnO₄, semicore potentials raised In's by 10%, Ga's by 9% and Zn's by 4%. No value here is corrected for that. In five defects' cells with the usual potentials, a cutoff of 600 eV or four k-points moved an element's in r²SCAN by under 1% on average. No larger cell was tried, and no second code has repeated a film.", "lab_check": "Against seven measured couplings of Zn, Ga and O in crystalline oxides and hydroxides, r²SCAN's median miss was 20%, which misses our bar of 15%, LAK's 20% and HSE06's 18%. r²SCAN's were 20 to 26% too small at three Ga, 43% at the one Zn, and up to 17% too large at three O. With semicore potentials, which we tried afterwards, its median miss was 18%. We found none at In or H, or in a film.", "summary_of": "Quadrupole couplings", "density_g/cm³": 5.17, "cells": 8, "the mean size of ¹⁷O's C_Q over a cell's atoms, in MHz": {"values": 8, "mean": {"r²SCAN": 4.22, "LAK": 3.96, "HSE06": 4.37, "semicore r²SCAN": 4.23}, "standard_deviation": {"r²SCAN": 0.09, "LAK": 0.08, "HSE06": 0.09, "semicore r²SCAN": 0.09}, "least": {"r²SCAN": 4.07, "LAK": 3.82, "HSE06": 4.22, "semicore r²SCAN": 4.08}, "most": {"r²SCAN": 4.35, "LAK": 4.07, "HSE06": 4.51, "semicore r²SCAN": 4.36}}, "the mean size of ⁶⁷Zn's C_Q over a cell's atoms, in MHz": {"values": 8, "mean": {"r²SCAN": 21.8, "LAK": 22.2, "HSE06": 22.4, "semicore r²SCAN": 22.6}, "standard_deviation": {"r²SCAN": 1.2, "LAK": 1.2, "HSE06": 1.2, "semicore r²SCAN": 1.2}, "least": {"r²SCAN": 20.0, "LAK": 20.3, "HSE06": 20.5, "semicore r²SCAN": 20.7}, "most": {"r²SCAN": 23.5, "LAK": 23.9, "HSE06": 24.0, "semicore r²SCAN": 24.5}}, "the mean size of ⁷¹Ga's C_Q over a cell's atoms, in MHz": {"values": 8, "mean": {"r²SCAN": 15.8, "LAK": 15.8, "HSE06": 16.4, "semicore r²SCAN": 17.3}, "standard_deviation": {"r²SCAN": 0.9, "LAK": 1.0, "HSE06": 1.0, "semicore r²SCAN": 1.1}, "least": {"r²SCAN": 13.9, "LAK": 14.0, "HSE06": 14.5, "semicore r²SCAN": 15.2}, "most": {"r²SCAN": 16.8, "LAK": 16.9, "HSE06": 17.5, "semicore r²SCAN": 18.4}}}